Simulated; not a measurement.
{"formula": "FeSnF4", "space_group": "P-1", "property": "band gap and magnetic moments under pressure", "method": {"name": "r²SCAN+U (U = 2.5 eV on Fe), from cells of slightly less and more volume with the shape and atoms relaxed, at 0 K", "program": "dft", "known_error": "In our tests of r²SCAN on nine mostly stiff crystals without moments, the gap's dE/d ln V was on average 1.0 eV from the measured one and its dE/dP 7 meV per GPa, though a soft crystal's error per GPa can be many times that, and those tests say nothing of a magnet's slopes."}, "notes": ["The slopes leave out spin–orbit coupling, which can change them.", "The remaining notes are on the crystal's structure and ground state.", "In our tests on five chlorides and bromides, the gap in r²SCAN with a U was up to 1.5 eV too narrow. We have tested no fluoride, whose gap may be several eV too narrow.", "r²SCAN+U can choose the wrong magnetic order, or give one to a crystal that really has none."], "caution": "Some of these results are doubtful; see the notes after them.", "structure": {"cell": {"a": 5.11, "b": 5.433, "c": 6.808, "alpha": 71.26, "beta": 69.96, "gamma": 89.39}, "sites": [["Fe", "1a", 0, 0, 0], ["Fe", "1e", 0.5, 0.5, 0], ["Sn", "2i", 0.2339, 0.7371, 0.5365], ["F", "2i", 0.017, 0.9805, 0.3141], ["F", "2i", 0.1756, 0.4656, 0.3169], ["F", "2i", 0.2311, 0.349, 0.873], ["F", "2i", 0.3699, 0.8368, 0.8727]], "relaxed_in": "r²SCAN+U (U = 2.5 eV on Fe)", "starting_structure": "a calculated one from the Alexandria database"}, "values": {"gap_slope_with_pressure_meV_per_GPa": null, "gap_slope_with_log_volume_eV": null, "least_direct_gap_slope_with_log_volume_eV": null, "log_moment_slope_with_log_volume": 0.02, "hydrostatic_bulk_modulus_GPa": 34.5}, "ground_state": {"method": "r²SCAN+U", "program": "dft", "energy_above_hull_meV_per_atom": 19, "band_gap_eV": 2.5, "band_gap_with_spin_orbit_eV": 2.48, "magnetic_order": "antiferromagnetic"}, "notes_on_the_results": {"notes": ["With 2% less and more volume (steps of 0.02 in ln V), and the shape and atoms relaxed, in the same magnetic order, the pressure changes by +0.79 and −0.59 GPa, which is a bulk modulus of 34.5 GPa. Each 1% of volume changes a by 0.31%, b by 0.38% and c by 0.07%, and the angles too.", "The r²SCAN+U gap changes by −11 meV when squeezed and by +52 meV when stretched. Those make no single slope. The squeezed side alone gives a dE/d ln V of 0.53 eV and the stretched side 2.58, and neither counts as a result.", "The least direct gap changes by −9 meV when squeezed and by +50 meV when stretched. Those make no single slope. The squeezed side alone gives a dE/d ln V of 0.45 eV and the stretched side 2.48, and neither counts as a result.", "The integral of the spin density's size, which is 0.65 μB per atom, changes by −0.04% when squeezed and by +0.05% when stretched, so d ln m/d ln V is 0.02."]}, "run_times": {"this_property": ["r²SCAN+U relaxation in a fixed cell, 11 runs (24 atoms, 128 k-points, spin-polarised): from 79 s (4 steps) to 2.4 min (6 steps) on 16 vCPUs (AMD EPYC), summing to 19 min.", "r²SCAN+U single point with band energies, 3 runs (24 atoms, 128 k-points, spin-polarised): from 37 s (bands at 56 k-points) to 1.7 min (bands at 57 k-points) on 16 vCPUs (AMD EPYC), summing to 3.6 min.", "Together these used 6.0 vCPU-hours."]}}